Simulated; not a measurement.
{"formula": "C12H23BrO3", "space_group": "P-1", "property": "electric field gradients and quadrupole couplings", "method": {"name": "r²SCAN+rVV10", "program": "dft", "known_error": "In our tests on 74 crystals, 83 quadrupole couplings of various elements lay typically 10% from the measured ones, and within 25% four times in five, though small ones can be far off."}, "notes": ["The gradients are for atoms at rest. Vzz is the tensor's principal value of largest size. A coupling is the size of eQVzz/h, for the isotope's tabulated quadrupole moment Q (Stone, IAEA, INDC(NDS)-0833, 2021). A site's number counts its element's sites in the structure's order.", "Our tests had no ²H. Where water or a CH₃, NH₃ or NH₄ group turns, a measured coupling is an average, and can be far smaller.", "The remaining notes are on the crystal's structure and ground state.", "In a crystal of molecules, the gap in r²SCAN+rVV10 was typically 35 to 45% narrower than by G₀W₀ in our tests."], "caution": "Some of these results are doubtful; see the notes after them.", "values": {"sites": {"C1": {"Vzz_1e21_V_per_m2": 4.98, "asymmetry": 0.12}, "C2": {"Vzz_1e21_V_per_m2": 3.36, "asymmetry": 0.22}, "C3": {"Vzz_1e21_V_per_m2": 3.62, "asymmetry": 0.14}, "C4": {"Vzz_1e21_V_per_m2": -0.57, "asymmetry": 0.48}, "C5": {"Vzz_1e21_V_per_m2": 0.75, "asymmetry": 0.6}, "C6": {"Vzz_1e21_V_per_m2": 0.36, "asymmetry": 0.81}, "C7": {"Vzz_1e21_V_per_m2": -0.55, "asymmetry": 0.78}, "C8": {"Vzz_1e21_V_per_m2": 3.76, "asymmetry": 0.18}, "C9": {"Vzz_1e21_V_per_m2": 0.67, "asymmetry": 0.16}, "C10": {"Vzz_1e21_V_per_m2": 3.88, "asymmetry": 0.25}, "C11": {"Vzz_1e21_V_per_m2": -0.59, "asymmetry": 0.69}, "C12": {"Vzz_1e21_V_per_m2": 0.62, "asymmetry": 0.5}, "H1": {"Vzz_1e21_V_per_m2": 2.57, "asymmetry": 0.06, "isotope": "2H", "quadrupole_coupling_size_MHz": 0.177, "highest_NQR_line_MHz": 0.136}, "H2": {"Vzz_1e21_V_per_m2": 2.78, "asymmetry": 0.03, "isotope": "2H", "quadrupole_coupling_size_MHz": 0.192, "highest_NQR_line_MHz": 0.146}, "H3": {"Vzz_1e21_V_per_m2": 2.74, "asymmetry": 0.03, "isotope": "2H", "quadrupole_coupling_size_MHz": 0.189, "highest_NQR_line_MHz": 0.143}, "H4": {"Vzz_1e21_V_per_m2": 2.73, "asymmetry": 0.03, "isotope": "2H", "quadrupole_coupling_size_MHz": 0.189, "highest_NQR_line_MHz": 0.143}, "H5": {"Vzz_1e21_V_per_m2": 2.67, "asymmetry": 0.04, "isotope": "2H", "quadrupole_coupling_size_MHz": 0.185, "highest_NQR_line_MHz": 0.14}, "H6": {"Vzz_1e21_V_per_m2": 2.84, "asymmetry": 0.03, "isotope": "2H", "quadrupole_coupling_size_MHz": 0.196, "highest_NQR_line_MHz": 0.149}, "H7": {"Vzz_1e21_V_per_m2": 2.73, "asymmetry": 0.02, "isotope": "2H", "quadrupole_coupling_size_MHz": 0.189, "highest_NQR_line_MHz": 0.143}, "H8": {"Vzz_1e21_V_per_m2": 2.69, "asymmetry": 0.02, "isotope": "2H", "quadrupole_coupling_size_MHz": 0.186, "highest_NQR_line_MHz": 0.14}, "H9": {"Vzz_1e21_V_per_m2": 2.73, "asymmetry": 0.04, "isotope": "2H", "quadrupole_coupling_size_MHz": 0.189, "highest_NQR_line_MHz": 0.143}, "H10": {"Vzz_1e21_V_per_m2": 2.63, "asymmetry": 0.05, "isotope": "2H", "quadrupole_coupling_size_MHz": 0.182, "highest_NQR_line_MHz": 0.138}, "H11": {"Vzz_1e21_V_per_m2": 2.7, "asymmetry": 0.05, "isotope": "2H", "quadrupole_coupling_size_MHz": 0.187, "highest_NQR_line_MHz": 0.142}, "H12": {"Vzz_1e21_V_per_m2": 2.49, "asymmetry": 0.05, "isotope": "2H", "quadrupole_coupling_size_MHz": 0.172, "highest_NQR_line_MHz": 0.131}, "H13": {"Vzz_1e21_V_per_m2": 3.46, "asymmetry": 0.16, "isotope": "2H", "quadrupole_coupling_size_MHz": 0.239, "highest_NQR_line_MHz": 0.189}, "H14": {"Vzz_1e21_V_per_m2": 2.74, "asymmetry": 0.02, "isotope": "2H", "quadrupole_coupling_size_MHz": 0.189, "highest_NQR_line_MHz": 0.143}, "H15": {"Vzz_1e21_V_per_m2": 2.76, "asymmetry": 0.03, "isotope": "2H", "quadrupole_coupling_size_MHz": 0.19, "highest_NQR_line_MHz": 0.144}, "H16": {"Vzz_1e21_V_per_m2": 2.8, "asymmetry": 0.02, "isotope": "2H", "quadrupole_coupling_size_MHz": 0.194, "highest_NQR_line_MHz": 0.146}, "H17": {"Vzz_1e21_V_per_m2": 2.66, "asymmetry": 0.04, "isotope": "2H", "quadrupole_coupling_size_MHz": 0.184, "highest_NQR_line_MHz": 0.14}, "H18": {"Vzz_1e21_V_per_m2": 3.21, "asymmetry": 0.19, "isotope": "2H", "quadrupole_coupling_size_MHz": 0.222, "highest_NQR_line_MHz": 0.177}, "H19": {"Vzz_1e21_V_per_m2": 2.75, "asymmetry": 0.03, "isotope": "2H", "quadrupole_coupling_size_MHz": 0.19, "highest_NQR_line_MHz": 0.144}, "H20": {"Vzz_1e21_V_per_m2": 2.73, "asymmetry": 0.03, "isotope": "2H", "quadrupole_coupling_size_MHz": 0.189, "highest_NQR_line_MHz": 0.143}, "H21": {"Vzz_1e21_V_per_m2": 2.76, "asymmetry": 0.02, "isotope": "2H", "quadrupole_coupling_size_MHz": 0.191, "highest_NQR_line_MHz": 0.144}, "H22": {"Vzz_1e21_V_per_m2": 2.85, "asymmetry": 0.04, "isotope": "2H", "quadrupole_coupling_size_MHz": 0.197, "highest_NQR_line_MHz": 0.149}, "H23": {"Vzz_1e21_V_per_m2": 2.83, "asymmetry": 0.03, "isotope": "2H", "quadrupole_coupling_size_MHz": 0.196, "highest_NQR_line_MHz": 0.148}, "O1": {"Vzz_1e21_V_per_m2": -16.1, "asymmetry": 0.96, "isotope": "17O", "quadrupole_coupling_size_MHz": 9.98, "highest_NQR_line_MHz": 2.66}, "O2": {"Vzz_1e21_V_per_m2": -18.7, "asymmetry": 0.96, "isotope": "17O", "quadrupole_coupling_size_MHz": 11.6, "highest_NQR_line_MHz": 3.09}, "O3": {"Vzz_1e21_V_per_m2": -16.8, "asymmetry": 0.84, "isotope": "17O", "quadrupole_coupling_size_MHz": 10.4, "highest_NQR_line_MHz": 2.81}, "Br": {"Vzz_1e21_V_per_m2": 66.5, "asymmetry": 0.01, "Vzz_axis": "towards a neighbouring C", "isotope": "79Br", "quadrupole_coupling_size_MHz": 497, "highest_NQR_line_MHz": 248}}}, "structure": {"cell": {"a": 5.154, "b": 8.152, "c": 16.453, "alpha": 87.32, "beta": 84.3, "gamma": 73.34}, "sites": [["C", "2i", 0.015, 0.4286, 0.3682], ["C", "2i", 0.0462, 0.444, 0.7029], ["C", "2i", 0.0424, 0.7351, 0.0772], ["C", "2i", 0.0481, 0.0545, 0.8023], ["C", "2i", 0.0572, 0.2452, 0.3448], ["C", "2i", 0.0786, 0.4071, 0.8888], ["C", "2i", 0.0949, 0.259, 0.6783], ["C", "2i", 0.102, 0.4486, 0.1602], ["C", "2i", 0.0901, 0.1183, 0.4163], ["C", "2i", 0.1581, 0.8245, 0.1387], ["C", "2i", 0.2344, 0.121, 0.739], ["C", "2i", 0.3703, 0.358, 0.1143], ["H", "2i", -0.0121, 0.3548, 0.1767], ["H", "2i", 0.0826, 0.8431, 0.5376], ["H", "2i", 0.0722, 0.0074, 0.2304], ["H", "2i", 0.1009, 0.7579, 0.3336], ["H", "2i", 0.1248, 0.7549, 0.6847], ["H", "2i", 0.1008, -0.0093, 0.3962], ["H", "2i", 0.1358, 0.4644, 0.9406], ["H", "2i", 0.1429, 0.5334, 0.5817], ["H", "2i", 0.1745, 0.9538, 0.8395], ["H", "2i", 0.2124, 0.6812, 0.0316], ["H", "2i", 0.2197, 0.2426, 0.6197], ["H", "2i", 0.2358, 0.4581, 0.7233], ["H", "2i", 0.2088, 1.0002, 0.0553], ["H", "2i", 0.2299, 0.2087, 0.2985], ["H", "2i", 0.2682, 0.351, 0.8513], ["H", "2i", 0.275, 0.1093, 0.4455], ["H", "2i", 0.2992, 0.7262, 0.1727], ["H", "2i", 0.3359, 0.1251, 0.9383], ["H", "2i", 0.3373, 0.3039, 0.0581], ["H", "2i", 0.3521, 0.0093, 0.7036], ["H", "2i", 0.3859, 0.1624, 0.7683], ["H", "2i", 0.4829, 0.2535, 0.1521], ["H", "2i", 0.4939, 0.4458, 0.0995], ["O", "2i", 0.1532, 0.1417, 0.9666], ["O", "2i", 0.1675, 0.5098, 0.2335], ["O", "2i", 0.3183, 0.9227, 0.0943], ["Br", "2i", 0.3419, 0.4472, 0.4182]], "relaxed_in": "r²SCAN+rVV10", "starting_structure": "a measured one from the Crystallography Open Database"}, "ground_state": {"method": "r²SCAN+rVV10", "program": "dft", "energy_above_hull_meV_per_atom": 125, "magnetic_order": "none"}, "notes_on_the_results": {"notes": ["By Löwdin's projections, Br's p orbital along the axis of Vzz holds 1.28 electrons, and the two across it 1.96 each on average. These counts move charge from anions to cations, so they compare only between sites with like neighbours, and to about 0.03 electron. In our tests such counts followed large changes of a gradient, but not always those of about 10%.", "Where the asymmetry is near 1, Vzz's sign and axis say little."]}, "run_times": {"this_property": ["r²SCAN+rVV10 single point with electric field gradients (78 atoms, 70 k-points): 19 s on 16 vCPUs (AMD EPYC).", "r²SCAN+rVV10 single point (78 atoms, 70 k-points): 40 s on 16 vCPUs (AMD EPYC).", "Together these used 16 vCPU-minutes."]}}